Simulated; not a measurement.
{"formula": "Mg3PtAl3Sn2", "space_group": "P-62m", "property": "Mössbauer parameters", "of": {"nucleus": "119Sn"}, "method": {"name": "r²SCAN", "program": "dft", "known_error": "In our tests its isomer shifts missed 27 measured ones by 0.12 mm/s on average, and its splittings were typically a quarter off, and too large for tin(II)."}, "notes": ["The parameters are for atoms at rest. Velocities are for the γ ray of 23.87 keV. The splitting has the sign of eQVzz, for the excited level's tabulated quadrupole moment Q of −132 mb (Stone, IAEA, INDC(NDS)-0833, 2021).", "The isomer shift is against CaSnO₃ or SnO₂, from the density at the nucleus by a straight line that is fitted to the measured shifts of 27 sites. How well it ranks similar crystals hasn't been tested.", "Spin–orbit coupling is left out, which can move the gradients at and beside Pt and Sn. In our tests it moved some heavy elements' by next to nothing, and Bi's in Bi₂Se₃ by over half.", "The remaining notes are on the crystal's structure and ground state.", "r²SCAN puts grey tin, the reference for Sn, about 0.1 eV per atom too far below white tin, the metal (against the real difference in Mehl et al., arXiv:2010.07168). So a metal's formation energy can be about 0.1 eV too high for each Sn atom, as our fit to measured intermetallics also finds, with a wide scatter. That changes its energy above the hull only where elemental Sn is a competing phase."], "structure": {"cell": {"a": 7.142, "c": 4.057}, "sites": [["Mg", "3f", 0.3743, 0, 0], ["Pt", "1a", 0, 0, 0], ["Al", "3g", 0.7721, 0, 0.5], ["Sn", "2d", "1/3", "2/3", 0.5]], "relaxed_in": "r²SCAN", "starting_structure": "a calculated one from the Alexandria database"}, "values": {"sites": {"Sn": {"isomer_shift_mm_per_s": 1.88, "quadrupole_splitting_mm_per_s": -0.17, "Vzz_1e21_V_per_m2": 2.06, "asymmetry": 0, "Vzz_axis": "along c"}}}, "ground_state": {"method": "r²SCAN", "program": "dft", "energy_above_hull_meV_per_atom": 49, "magnetic_order": "none"}, "notes_on_the_results": {"notes": ["By Löwdin's projections, Sn's valence shell holds 1.47 s and 3.62 p electrons, of which the p orbital along the axis of Vzz holds 1.32 electrons, and the two across it 1.15 each on average. These counts move charge from anions to cations, so they compare only between sites with like neighbours, and to about 0.03 electron. In our tests an imbalance of under 0.2 electron followed the gradient poorly. In a few test crystals an s electron was worth about +3.6 mm/s of shift, and a p electron −0.4."]}, "run_times": {"this_property": ["r²SCAN single point with electric field gradients (9 atoms, 2,880 k-points): 15 s on 16 vCPUs (AMD EPYC).", "r²SCAN single point with electric field gradients (9 atoms, 1,296 k-points): 29 s on 4 vCPUs (AMD EPYC).", "r²SCAN single point (9 atoms, 588 k-points): 23 s on 4 vCPUs (AMD EPYC).", "Together these used 7.5 vCPU-minutes."]}}